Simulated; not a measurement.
{"material": "amorphous SiO₂/largely crystalline HfO₂ with an oxide layer of 75% Pr and 25% Zr", "family": "dipole layers between amorphous silica and largely crystalline hafnia", "design": {"dopant": "Zr", "codopant": "Pr", "share": 75}, "added_cations_1e14_per_cm2": {"Pr": 5.44, "Zr": 1.81}, "method": "Learned potentials made this structure. NEP89 quenched the two films, and PET-MAD relaxed them, and then, with every mass set to 25 u, melted the middle of the stack at 5000 K, held it at 3200 K for 4.5 ps, cooled it to 1400 K in 9 ps and then to 100 K, and relaxed it. r²SCAN in our DFT code at 500 eV (PAW, Γ point, dipole correction) then relaxed it for up to 12 steps, towards 0.12 eV/Å. Atoms tagged 0 stayed where the potentials put them, and those tagged 2 moved as one body. The undoped stacks' and crystalline oxides' values were calculated beforehand in our DFT code, with the same PAW files. A threshold shift is the vacuum step of a blank, which is the same stack with a layer of HfO₂, less this stack's. The learned potential is poor for open 4f shells, so it melted La in place of Pr, and only the DFT relaxation tells the two apart. There Pr is trivalent, with its 4f electrons held in the core, so their levels are left out of the gap.", "check_against_measurements": "This method missed its check: for six elements, differences between mean shifts were 0.32 V off, where 0.25 was allowed and predicting no change gives 0.44. That supports a large change's direction, and not its size. The other quantities are unchecked. No measured shift was compared for Pr. No measured shift was compared for Zr.", "limits": "There is no silicon channel, gate metal or fixed charge, and the layer was put at the interface by hand. The potentials have no explicit long-range electrostatics. PET-MAD's energies favour large dipoles more than r²SCAN's do, so it probably exaggerates differences between layers. The slab's free faces can set its gap. The melt's height is fixed by an assumed volume for each oxide, which the added thickness mostly repeats.", "note": "This is one small glass. Its step scatters from glass to glass by 0.6 to 1.2 V, depending on the layer, so only the mean of many is a prediction. A state's shares are as our DFT code divides it among the atoms, and another division would give other shares.", "caution": "Some of these results are doubtful; see the notes after them.", "zero_of_the_shifts": "The blank only adds HfO₂ to HfO₂, which should shift nothing, yet its vacuum step lies 0.26 ± 0.05 V from that of the stack with no layer, for an unknown cause. So the zero of these shifts is unsure by about that much, and those from the blank were mostly more negative than the measured ones.", "threshold_shift_of_all_cells_V": {"mean": -0.411, "standard_error": 0.062, "cells": 128, "mean_from_the_stack_with_no_layer": -0.146}, "r2SCAN": {"vacuum_step_hafnia_less_silica_eV": -2.196, "slab_gap_eV": 3.604, "highest_filled_state_shares": {"Si": 0.05, "O": 0.94, "Hf": 0.0, "Pr": 0.01, "Zr": 0.0}, "lowest_empty_state_shares": {"Si": 0.0, "O": 0.4, "Hf": 0.6, "Pr": 0.0, "Zr": 0.0}, "threshold_shift_V": 1.344, "largest_force_left_eV_per_angstrom": 0.045, "dopants": {"Pr": {"effective_coordination_number": 5.55, "oxygen_bond_angstrom": 2.427, "share_of_its_oxygens_on_Si": 0.56, "share_of_its_oxygens_on_Hf": 0.36}, "Zr": {"effective_coordination_number": 5.94, "oxygen_bond_angstrom": 2.13, "share_of_its_oxygens_on_Si": 0.27, "share_of_its_oxygens_on_Hf": 0.64}}, "Si_O_Si_bridges": 42, "oxygens_on_one_Si": 12, "O_O_bonds": 0}, "structure_from_the_learned_potentials": {"cell_angstrom": [10.5, 10.5, 30.0], "elements": "Si O Si O O O O O O Si O O O O Si Si O Si O Si O O O O Si O Si Si O O Si O O Si Si Si O O O Si O Si O O O Si Si Si Si O O O O O O O O O O O Si Si O O Si O O Si O O O O O O O Hf Hf O O Hf O O O Hf O O Hf O Hf O O Hf O Hf O O Hf Hf O O Hf O O Hf O O O O Hf Hf Hf O O O O O Hf O Hf O O O O O O O O Hf Hf O O O Hf Hf Hf O O O O O O Hf Hf O O O Pr O O O Zr Pr O Pr O O Pr O Pr Zr Pr O O O O", "tags": "000101000011010100011110011110011111011001010010000110010001110111100011112121111121212121212111112212112121222211122122222112111221221212221222111111111111111111111", "positions_angstrom": [[9.522, 5.212, 6.718], [1.116, 10.161, 7.929], [8.882, 2.516, 6.712], [9.573, 5.45, 12.866], [2.77, 6.05, 5.886], [8.229, 3.185, 12.702], [8.828, 3.955, 5.935], [6.67, 3.954, 9.284], [2.35, 8.626, 6.004], [1.227, 9.735, 6.339], [2.411, 7.145, 12.273], [7.636, 7.167, 12.908], [7.623, 1.512, 6.444], [4.042, 8.181, 10.42], [9.323, 7.994, 6.658], [3.417, 4.396, 9.448], [2.025, 3.406, 5.623], [4.542, 7.228, 9.169], [2.175, 1.933, 7.674], [3.157, 0.455, 11.346], [8.559, 1.237, 10.863], [0.776, 1.818, 9.845], [2.393, 1.815, 11.897], [5.944, 7.46, 8.35], [6.15, 8.318, 6.97], [4.52, 0.171, 12.044], [9.186, 7.051, 12.504], [10.281, 8.104, 9.742], [2.945, 0.418, 9.72], [8.635, 5.38, 8.086], [1.447, 2.0, 6.217], [7.328, 9.387, 10.774], [6.24, 2.259, 11.236], [8.322, 9.898, 15.941], [9.39, 4.085, 12.011], [1.398, 2.78, 11.014], [1.71, 0.561, 5.496], [4.283, 3.08, 9.757], [3.276, 5.472, 14.102], [3.375, 7.465, 6.454], [9.518, 6.581, 5.876], [7.574, 1.79, 12.063], [7.717, 8.217, 6.55], [4.316, 5.72, 9.773], [3.365, 7.484, 8.08], [2.111, 4.739, 6.6], [2.515, 8.196, 11.058], [8.258, 4.146, 9.061], [6.875, 0.624, 7.611], [3.033, 4.495, 7.895], [9.944, 7.774, 8.164], [4.818, 7.406, 13.425], [0.289, 3.268, 12.072], [5.924, 9.937, 7.063], [8.842, 2.826, 8.309], [9.912, 9.641, 10.089], [4.935, 7.755, 5.999], [0.576, 4.932, 7.098], [10.242, 9.147, 5.97], [1.383, 7.89, 9.96], [8.411, 10.301, 10.07], [5.824, 2.652, 9.74], [5.98, 1.523, 8.603], [9.552, 7.221, 10.908], [3.277, 7.012, 13.646], [9.001, 4.369, 10.474], [10.151, 7.85, 13.573], [1.67, 0.915, 8.826], [10.326, 1.927, 6.34], [8.086, 10.448, 8.456], [2.106, 4.116, 10.388], [2.169, 9.651, 11.798], [1.646, 6.065, 16.721], [2.873, 3.8, 17.715], [1.463, 4.645, 24.499], [1.273, 10.15, 19.056], [8.468, 6.09, 22.969], [1.676, 8.689, 20.361], [10.317, 1.086, 18.575], [10.373, 7.462, 20.373], [6.902, 3.747, 18.516], [6.968, 9.202, 15.387], [6.711, 2.254, 22.493], [10.212, 2.462, 20.246], [1.456, 2.201, 24.437], [0.104, 4.178, 15.48], [3.212, 3.497, 24.076], [3.068, 0.594, 19.135], [6.713, 3.504, 24.08], [1.578, 3.526, 20.091], [4.966, 9.895, 24.496], [3.15, 2.211, 20.391], [10.21, 7.497, 22.478], [3.306, 7.469, 20.436], [8.622, 1.096, 20.699], [10.191, 6.262, 18.753], [8.441, 10.46, 18.81], [5.037, 10.448, 18.844], [6.716, 10.224, 22.683], [8.469, 9.902, 24.494], [6.62, 2.555, 20.348], [3.216, 4.968, 22.684], [1.492, 6.177, 20.76], [6.503, 7.566, 20.367], [10.212, 10.223, 22.672], [4.733, 3.389, 19.856], [3.211, 2.247, 22.488], [9.987, 3.752, 18.504], [4.966, 0.838, 22.974], [10.216, 8.751, 24.062], [1.464, 0.835, 22.961], [10.205, 2.251, 22.482], [1.282, 1.076, 20.83], [4.949, 3.901, 15.761], [8.456, 6.543, 20.767], [8.464, 2.209, 24.445], [4.966, 6.086, 22.972], [5.014, 6.82, 16.21], [3.217, 8.749, 24.066], [6.726, 7.502, 22.487], [3.219, 7.495, 22.483], [3.218, 10.22, 22.675], [4.96, 4.647, 24.504], [4.715, 8.927, 17.536], [4.766, 8.818, 20.287], [1.465, 7.454, 24.431], [4.969, 1.101, 20.876], [1.559, 5.107, 18.639], [8.417, 5.014, 19.096], [8.476, 7.458, 24.444], [6.715, 4.974, 22.69], [6.921, 9.076, 19.011], [8.464, 0.842, 22.967], [1.465, 6.081, 22.965], [4.959, 3.404, 17.664], [4.959, 2.204, 24.45], [8.436, 3.717, 20.62], [4.971, 7.455, 24.442], [8.465, 4.652, 24.501], [10.215, 4.968, 22.68], [5.006, 6.308, 20.88], [6.721, 8.752, 24.072], [10.211, 3.498, 24.072], [1.467, 9.895, 24.487], [1.803, 9.096, 17.441], [6.747, 1.072, 19.087], [1.105, 9.927, 14.161], [8.73, 8.82, 17.128], [4.819, 1.521, 17.516], [9.849, 9.21, 19.62], [6.636, 7.792, 17.03], [6.268, 9.27, 12.779], [7.7, 6.318, 16.034], [10.036, 6.366, 15.57], [2.59, 8.017, 14.798], [1.397, 1.463, 15.221], [9.976, 2.15, 16.262], [7.328, 0.78, 13.242], [5.99, 5.608, 14.49], [3.133, 7.637, 16.838], [2.472, 3.725, 15.307], [6.912, 6.496, 18.705], [9.572, 10.361, 15.032], [8.098, 0.731, 16.901], [3.104, 6.537, 18.684]]}, "structure_after_r2SCAN": {"cell_angstrom": [10.5, 10.5, 30.0], "elements": "Si O Si O O O O O O Si O O O O Si Si O Si O Si O O O O Si O Si Si O O Si O O Si Si Si O O O Si O Si O O O Si Si Si Si O O O O O O O O O O O Si Si O O Si O O Si O O O O O O O Hf Hf O O Hf O O O Hf O O Hf O Hf O O Hf O Hf O O Hf Hf O O Hf O O Hf O O O O Hf Hf Hf O O O O O Hf O Hf O O O O O O O O Hf Hf O O O Hf Hf Hf O O O O O O Hf Hf O O O Pr O O O Zr Pr O Pr O O Pr O Pr Zr Pr O O O O", "tags": "000101000011010100011110011110011111011001010010000110010001110111100011112121111121212121212111112212112121222211122122222112111221221212221222111111111111111111111", "positions_angstrom": [[9.522, 5.212, 6.718], [1.116, 10.161, 7.929], [8.882, 2.516, 6.712], [9.554, 5.294, 12.81], [2.77, 6.05, 5.886], [8.179, 3.051, 12.724], [8.828, 3.955, 5.935], [6.67, 3.954, 9.284], [2.35, 8.626, 6.004], [1.227, 9.735, 6.339], [2.372, 6.894, 11.86], [7.616, 6.96, 12.585], [7.623, 1.512, 6.444], [4.079, 8.249, 10.369], [9.323, 7.994, 6.658], [3.395, 4.401, 9.449], [2.025, 3.406, 5.623], [4.542, 7.228, 9.169], [2.175, 1.933, 7.674], [3.146, 0.41, 11.378], [8.46, 1.185, 10.854], [0.754, 1.791, 9.837], [2.427, 1.815, 11.893], [5.944, 7.46, 8.35], [6.15, 8.318, 6.97], [4.522, 0.137, 12.04], [9.191, 6.883, 12.362], [10.303, 8.117, 9.706], [2.91, 0.392, 9.755], [8.635, 5.38, 8.086], [1.447, 2.0, 6.217], [7.275, 9.306, 10.662], [6.179, 2.314, 11.262], [8.36, 9.408, 15.359], [9.365, 3.914, 12.003], [1.406, 2.74, 10.987], [1.71, 0.561, 5.496], [4.27, 3.09, 9.739], [3.389, 4.9, 13.35], [3.375, 7.465, 6.454], [9.518, 6.581, 5.876], [7.461, 1.666, 12.062], [7.717, 8.217, 6.55], [4.289, 5.73, 9.789], [3.365, 7.484, 8.08], [2.111, 4.739, 6.6], [2.522, 8.187, 10.926], [8.258, 4.146, 9.061], [6.875, 0.624, 7.611], [3.033, 4.495, 7.895], [9.944, 7.774, 8.164], [4.889, 6.924, 12.848], [0.276, 3.135, 12.059], [5.924, 9.937, 7.063], [8.842, 2.826, 8.309], [9.875, 9.618, 10.124], [4.935, 7.755, 5.999], [0.576, 4.932, 7.098], [10.242, 9.147, 5.97], [1.416, 8.052, 9.794], [8.376, 10.255, 10.053], [5.808, 2.66, 9.729], [5.98, 1.523, 8.603], [9.684, 7.111, 10.82], [3.364, 6.476, 13.076], [8.978, 4.279, 10.49], [10.157, 7.587, 13.48], [1.67, 0.915, 8.826], [10.326, 1.927, 6.34], [8.086, 10.448, 8.456], [2.075, 4.092, 10.37], [2.213, 9.547, 11.844], [1.814, 5.381, 16.11], [2.938, 3.106, 17.113], [1.517, 3.958, 23.815], [1.311, 9.511, 18.306], [8.522, 5.403, 22.285], [1.759, 7.998, 19.536], [10.358, 0.457, 17.92], [10.439, 6.799, 19.667], [6.95, 3.095, 17.856], [6.971, 8.703, 14.878], [6.765, 1.568, 21.809], [10.268, 1.79, 19.6], [1.51, 1.515, 23.752], [0.101, 3.7, 14.993], [3.266, 2.811, 23.392], [3.108, -0.071, 18.423], [6.767, 2.818, 23.396], [1.62, 2.858, 19.473], [5.02, 9.209, 23.812], [3.186, 1.54, 19.694], [10.264, 6.81, 21.794], [3.388, 6.814, 19.769], [8.737, 0.389, 20.083], [10.242, 5.65, 18.008], [8.498, 9.823, 18.215], [5.092, 9.824, 18.194], [6.77, 9.538, 21.998], [8.523, 9.215, 23.81], [6.621, 1.951, 19.694], [3.27, 4.282, 22.0], [1.539, 5.514, 20.088], [6.557, 6.903, 19.69], [10.267, 9.537, 21.988], [4.771, 2.744, 19.207], [3.265, 1.56, 21.804], [10.046, 3.112, 17.904], [5.02, 0.152, 22.29], [10.27, 8.064, 23.378], [1.518, 0.149, 22.277], [10.259, 1.564, 21.798], [1.35, 0.388, 20.156], [5.01, 3.349, 15.126], [8.532, 5.852, 20.092], [8.518, 1.522, 23.761], [5.02, 5.4, 22.288], [5.074, 6.207, 15.589], [3.271, 8.063, 23.382], [6.78, 6.816, 21.803], [3.274, 6.809, 21.799], [3.272, 9.534, 21.991], [5.014, 3.961, 23.82], [4.73, 8.278, 16.952], [4.846, 8.15, 19.652], [1.52, 6.767, 23.747], [4.963, 0.433, 20.209], [1.652, 4.423, 18.001], [8.455, 4.347, 18.451], [8.53, 6.772, 23.76], [6.769, 4.288, 22.006], [6.991, 8.411, 18.332], [8.518, 0.156, 22.283], [1.519, 5.395, 22.281], [5.013, 2.753, 16.966], [5.013, 1.518, 23.765], [8.462, 3.043, 19.971], [5.025, 6.768, 23.758], [8.519, 3.966, 23.816], [10.269, 4.282, 21.996], [5.075, 5.633, 20.211], [6.775, 8.065, 23.388], [10.265, 2.812, 23.388], [1.521, 9.209, 23.802], [1.755, 8.521, 16.61], [6.804, 0.404, 18.568], [1.233, 9.36, 14.197], [8.863, 8.246, 16.433], [4.945, 0.857, 16.86], [9.92, 8.552, 18.966], [6.712, 7.167, 16.379], [6.157, 9.013, 12.561], [7.728, 5.707, 15.432], [10.097, 5.922, 15.255], [2.739, 7.381, 14.318], [1.418, 1.043, 14.935], [9.882, 1.689, 15.689], [7.173, 0.61, 13.178], [6.048, 5.056, 13.777], [3.269, 6.951, 16.245], [2.434, 3.217, 14.682], [6.963, 5.835, 18.056], [9.547, 10.034, 14.473], [8.065, 0.151, 16.4], [3.217, 5.818, 18.073]]}, "notes_on_the_results": {"known_limit": "Where our DFT code holds a lanthanide's 4f shell in the core, it uses pslibrary's PAW files with an added f projector. That projector was set by agreement with VASP, so a repeat in VASP isn't wholly independent. "}, "run_times": ["melt and quench of 2 cells with the learned potential PET-MAD, 64 runs (165 atoms): 2,134 to 5,197 s each on 4 vCPUs (AMD EPYC, Intel Xeon).", "r²SCAN relaxation in our DFT code, 128 runs (165 atoms): 143 to 984 s each on 16 vCPUs (AMD EPYC, Intel Xeon).", "HSE06 single point in our DFT code, 4 runs (165 atoms): 661 to 1,002 s each on 16 vCPUs (AMD EPYC, Intel Xeon)."]}